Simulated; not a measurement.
{"material": "amorphous Ti₅₉Zn₄₁", "family": "amorphous metals", "design": {"base": "Ti", "second": "Zn", "second_percent": 41, "third": null, "third_percent": 0, "fourth": null, "fourth_percent": 0}, "nominal_atomic_percent": {"Ti": 59.0, "Zn": 41.0}, "method": "One cell of this glass, which learned potentials quenched from the melt and DFT then relaxed. One cell's values scatter about the glass's. So fast a quench leaves more disorder than a real glass has, and the composition may really crystallise or unmix. VASP then calculated the cells in r²SCAN at one k-point, without spin. A cell counts as relaxed if no force is over 0.15 eV/Å. For the moduli, our DFT code relaxed the atoms of this cell further, to a tolerance of 0.01 eV/Å, in r²SCAN at one k-point, at VASP's volume and with spin treated as in VASP. No atom moved by more than 0.07 Å. Our DFT code then relaxed the atoms again under each of six strains, at ±1%. A cell gives no moduli if an atom then moves by over 0.15 Å. One k-point is coarse for a metal, so a finer mesh could move the moduli either way. The moduli are Voigt's averages, an upper bound. Neighbours are counted within the mean of their solid-angle shells, and their means are over the atoms. The mean bond length averages each kind of bond's median. The formation energy is from the elements' crystals and molecules, whose runs had their own cutoff and k-meshes, with no correction.", "check_against_measurements": {"summary": "Against measurements on amorphous metals, this method's mean error, and its root-mean-square error in a change, were: density 3% high and 9% (31 cases); Young's modulus 9% low and 17% (58 cases, and 2 with no value). Over amorphous materials of all sorts, they were 1% high and 2% for 50 bond lengths, and 1% high and 13% for 53 coordination numbers. No formation energy or thermal conductivity was compared. Magnetisations were compared almost only for alloys rich in Fe, Co and Ni. The spins start parallel, so a dilute alloy can keep a moment here and really be no ferromagnet, as Co₄₅Y₅₅ did, with 0.12 T. Moduli for which DFT relaxed the atoms under strain, as here, weren't compared with measurements. In those that were, a learned potential proposed how the atoms shift, which relaxes them less fully, and so gives stiffer values. So this record's method is probably further below measured moduli, on average, than that comparison shows.", "properties": {"density": {"bar": "missed, with an error in a change of 9%, against a bar of 5.5% and 80% for predicting no change", "least_change_taken_as_resolved": "10%"}, "Young's modulus": {"bar": "unchecked", "least_change_taken_as_resolved": "22%"}}}, "atoms_in_the_cell": {"Ti": 59, "Zn": 41}, "density_g_per_cm3": 5.714, "youngs_modulus_gpa": 93.057, "mean_coordination": 12.02, "mean_bond_length_angstrom": 2.815, "formation_energy_ev_per_atom": -0.05, "bulk_modulus_gpa": 107.208, "shear_modulus_gpa": 34.33, "failures": [], "structure_from_the_learned_potential": {"cubic_cell_side_angstrom": 11.714, "positions_angstrom": {"Ti": [[6.374, 7.872, 10.004], [10.051, 2.791, 2.357], [2.966, 1.253, 3.511], [10.732, 7.746, 0.667], [9.271, 5.982, 5.907], [2.798, 3.519, 11.603], [4.651, 5.421, 6.355], [0.213, 0.841, 2.64], [9.488, 6.93, 3.125], [4.552, 10.377, 3.626], [11.5, 7.225, 5.418], [5.372, 0.804, 5.092], [0.737, 2.345, 5.011], [1.747, 8.58, 0.607], [1.903, 1.76, 9.745], [4.981, 8.093, 0.608], [1.154, 11.433, 7.955], [9.047, 10.165, 11.067], [4.365, 7.985, 5.571], [3.426, 4.583, 9.079], [11.041, 0.565, 10.47], [3.39, 8.121, 2.82], [9.908, 0.058, 3.892], [5.991, 3.587, 4.404], [6.308, 8.317, 3.025], [7.315, 0.88, 10.693], [1.211, 8.773, 7.554], [8.442, 11.348, 6.116], [6.1, 0.365, 7.883], [4.491, 3.267, 2.092], [1.376, 3.496, 2.405], [7.805, 1.669, 3.551], [1.895, 1.028, 0.763], [0.089, 2.956, 11.668], [9.726, 2.747, 5.218], [7.053, 7.524, 7.217], [7.022, 3.025, 8.963], [3.869, 10.444, 0.864], [8.88, 0.994, 8.509], [9.232, 2.963, 10.62], [7.817, 9.991, 8.573], [4.487, 1.088, 11.515], [11.527, 2.29, 8.234], [11.658, 8.887, 10.011], [11.296, 9.247, 3.23], [7.282, 2.9, 1.131], [9.131, 0.578, 1.135], [4.253, 6.103, 11.024], [3.431, 8.918, 10.111], [8.674, 8.698, 4.961], [11.222, 6.41, 8.274], [1.296, 5.91, 0.022], [6.723, 10.476, 0.993], [6.216, 5.681, 1.731], [3.015, 1.36, 6.637], [3.515, 10.53, 6.292], [0.734, 6.934, 2.646], [6.899, 6.493, 4.731], [3.201, 3.644, 4.757]], "Zn": [[9.354, 3.683, 7.779], [11.046, 9.928, 5.836], [1.928, 10.477, 2.657], [0.849, 4.414, 9.516], [8.952, 9.528, 2.148], [4.15, 7.173, 8.266], [6.238, 9.887, 5.843], [3.189, 5.64, 1.77], [7.285, 10.829, 3.626], [1.874, 6.927, 9.478], [1.22, 11.404, 5.017], [2.312, 6.201, 4.622], [11.412, 10.49, 0.774], [5.134, 2.942, 6.945], [7.2, 5.294, 10.935], [5.577, 0.814, 2.263], [10.874, 0.634, 6.358], [11.061, 5.11, 1.492], [1.943, 3.645, 7.191], [5.412, 3.593, 11.128], [11.14, 4.825, 4.033], [4.502, 2.127, 9.176], [9.796, 8.353, 7.382], [8.776, 5.222, 1.012], [5.658, 10.469, 10.342], [9.143, 7.782, 9.89], [4.604, 5.825, 3.742], [2.02, 6.182, 7.051], [10.458, 5.528, 10.662], [7.176, 4.637, 6.685], [5.883, 5.435, 8.814], [11.454, 4.498, 6.481], [7.441, 2.11, 6.344], [5.174, 9.416, 8.07], [3.644, 11.436, 8.941], [1.752, 10.851, 10.595], [7.827, 7.75, 0.666], [8.45, 5.685, 8.799], [1.84, 8.869, 4.825], [10.436, 10.59, 8.323], [8.336, 4.469, 3.473]]}}, "structure_relaxed_by_dft": {"cubic_cell_side_angstrom": 11.695, "positions_angstrom": {"Ti": [[6.524, 7.946, 9.984], [10.094, 2.78, 2.382], [2.872, 1.201, 3.669], [10.779, 7.797, 0.616], [9.218, 5.891, 5.832], [2.744, 3.591, 11.649], [4.631, 5.415, 6.346], [0.219, 0.78, 2.825], [9.441, 6.837, 3.056], [4.324, 10.259, 3.725], [11.434, 7.208, 5.33], [5.248, 0.753, 5.224], [0.698, 2.289, 5.103], [1.742, 8.699, 0.584], [1.859, 1.768, 9.792], [5.616, 8.476, 0.614], [1.149, 11.352, 8.009], [8.807, 10.065, 11.063], [4.383, 7.895, 5.39], [3.434, 4.708, 9.11], [11.02, 0.49, 10.301], [3.671, 7.935, 2.401], [9.731, 0.058, 3.791], [5.877, 3.447, 4.449], [6.368, 8.305, 3.058], [7.412, 0.932, 10.549], [1.035, 8.724, 7.305], [8.385, 11.371, 6.07], [6.074, 0.4, 7.931], [4.48, 3.327, 2.067], [1.384, 3.348, 2.519], [7.73, 1.638, 3.477], [1.956, 1.05, 0.845], [0.032, 2.824, 0.038], [9.644, 2.644, 5.168], [6.894, 7.533, 7.1], [6.988, 3.067, 8.944], [3.927, 10.6, 0.951], [8.885, 0.991, 8.415], [9.349, 2.912, 10.465], [7.831, 9.942, 8.456], [4.661, 1.201, 11.615], [11.468, 2.277, 8.2], [0.072, 8.889, 9.956], [11.055, 9.248, 3.252], [7.219, 2.663, 0.98], [9.32, 0.709, 0.913], [4.192, 6.288, 11.257], [3.57, 8.892, 10.258], [8.589, 8.595, 4.92], [11.293, 6.301, 8.265], [1.331, 6.127, 11.587], [6.786, 11.217, 1.133], [6.217, 5.737, 1.635], [2.929, 1.331, 6.774], [3.506, 10.41, 6.447], [0.775, 7.115, 2.599], [6.881, 6.362, 4.601], [3.082, 3.624, 4.928]], "Zn": [[9.318, 3.698, 7.709], [10.817, 9.889, 5.781], [1.822, 10.361, 2.649], [0.839, 4.33, 9.643], [8.706, 9.474, 2.06], [4.17, 7.274, 8.179], [6.171, 9.91, 5.913], [2.932, 5.464, 1.88], [7.134, 10.784, 3.757], [1.95, 7.032, 9.296], [1.252, 11.227, 5.145], [2.307, 6.18, 4.455], [11.422, 10.546, 0.752], [5.066, 2.934, 6.984], [7.346, 5.275, 10.867], [5.278, 0.941, 2.587], [10.852, 0.574, 6.327], [11.239, 5.113, 1.475], [1.886, 3.654, 7.344], [5.34, 3.816, 11.127], [11.182, 4.813, 3.993], [4.459, 2.205, 9.248], [9.708, 8.168, 7.352], [8.89, 4.916, 0.994], [5.807, 10.513, 10.45], [9.285, 7.788, 9.866], [4.587, 5.626, 3.687], [2.054, 6.173, 6.886], [10.441, 5.531, 10.688], [7.135, 4.593, 6.649], [5.887, 5.535, 8.839], [11.426, 4.461, 6.408], [7.358, 2.098, 6.32], [5.212, 9.474, 8.186], [3.687, 11.465, 9.08], [1.811, 10.85, 10.648], [8.07, 7.446, 0.614], [8.469, 5.777, 8.674], [1.924, 8.752, 4.622], [10.392, 10.446, 8.249], [8.201, 4.354, 3.373]]}}, "run_times": ["tight r²SCAN relaxation in our DFT code, 6 runs (100 atoms): 29 to 94 s each on 16 vCPUs (AMD EPYC, Intel Xeon).", "r²SCAN relaxations in our DFT code at a strain of each sign, 25 runs (100 atoms): 47 to 168 s each on 16 vCPUs (AMD EPYC, Intel Xeon)."]}